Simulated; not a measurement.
{"formula": "BaEu2ZnO5", "space_group": "Pnma", "property": "relaxed structure and ground state", "method": {"name": "r²SCAN+D4", "program": "dft", "in_general": "The crystal is relaxed with density functional theory in a plane-wave PAW code, using r²SCAN+D4, with spin. That is r²SCAN, a meta-GGA functional, with the D4 correction for dispersion forces. DFT starts from a learned potential's guess (PET-MAD or PET-OMat) where that lies near the starting structure, and from the starting structure too where the guess goes far. A few collinear magnetic orders are tried wherever a moment survives, and the relaxation keeps the starting symmetry unless such an order lowers it. All this is at 0 K, for perfectly ordered crystals, without zero-point energy, spin–orbit coupling or a Hubbard U. D4 adds an attraction between pairs of atoms, whose strength goes by their elements, their numbers of neighbours and their estimated charges, and a term for triples. For many elements the pairs' strength can change abruptly with the number of neighbours, which put steps of up to 40 meV per atom in the energies of their measured crystals as we scaled the cells. Such steps turned up with Be, Na, Mg, K, Ca, Cr, Mn, Fe, Co, Ni, Rb, Sr, Tc, Ru, Pd, In, Sn, Cs, Ba, Eu, Re, Os, Tl and Pb, though seldom with some of them. Smaller ones, of up to about 7 meV per atom, also turned up with some of the other elements, most often Mo and W.", "caveats": ["r²SCAN puts Eu's filled 4f levels too high, which narrows the gap of a compound of divalent Eu or closes it, and its volume can be 5% too small. It also binds trivalent Eu too weakly, by about 0.6 eV for each Eu atom beyond its usual error, in our test against measurement."]}, "notes": ["r²SCAN puts Eu's filled 4f levels too high, which narrows the gap of a compound of divalent Eu or closes it, and its volume can be 5% too small. It also binds trivalent Eu too weakly, by about 0.6 eV for each Eu atom beyond its usual error, in our test against measurement.", "The dispersion term of r²SCAN+D4 can change abruptly with an atom's number of neighbours. As we scaled measured crystals' cells, this put steps of up to 10 meV per atom in the energies of some with Ba, and of up to 4 meV per atom in the energies of some with Eu. We didn't check this crystal or its elements' references for such a step. One could make its cell and energy wrong."], "caution": "Some of these results are doubtful; see the notes after them.", "values": {"volume_Å3_per_atom": 14.37, "density_g_per_cm3": 7.53, "formation_energy_eV_per_atom": -2.806, "band_gap_eV": 0.25, "least_direct_gap_eV": 0.29, "magnetic_order": "ferromagnetic", "net_spin_moment_μB_per_formula_unit": 12.0, "largest_atomic_spin_moment_μB": 5.98}, "structure": {"cell": {"a": 12.496, "b": 5.765, "c": 7.178}, "sites": [["Ba", "4c", 0.0997, 0.25, 0.073], ["Eu", "4c", 0.2091, 0.25, 0.617], ["Eu", "4c", 0.4263, 0.25, 0.8951], ["Zn", "4c", 0.3504, 0.25, 0.3053], ["O", "4c", 0.4017, 0.25, 0.5654], ["O", "8d", 0.0653, 0.5052, 0.6693], ["O", "8d", 0.2253, 0.004, 0.3533]], "relaxed_in": "r²SCAN+D4", "starting_structure": "a measured one from the Crystallography Open Database", "before_relaxation": {"space_group": "Pnma", "cell": {"a": 12.536, "b": 5.791, "c": 7.179}, "sites": [["Ba", "4c", 0.0991, 0.25, 0.0762], ["Eu", "4c", 0.2075, 0.25, 0.6182], ["Eu", "4c", 0.4253, 0.25, 0.8977], ["Zn", "4c", 0.3503, 0.25, 0.3092], ["O", "4c", 0.4022, 0.25, 0.5833], ["O", "8d", 0.0632, 0.5052, 0.6662], ["O", "8d", 0.2216, 0.0025, 0.353]]}}, "measured": ["Measured at an unlisted temperature: a = 12.536 Å, b = 5.791 Å and c = 7.179 Å (Kaduk et al., Journal of Research of the National Institute of Standards and Technology, 1999; COD 1521348). The relaxed volume is 0.8% smaller. In the measured cell, the relaxed fractional coordinates put every atom within 0.13 Å of its measured place."], "notes_on_the_results": {"notes": ["Relaxed BaEu₂ZnO₅: space group Pnma, 36 atoms in the primitive cell, 14.37 Å³ per atom, 7.53 g/cm³", "Neighbours: Ba has 11 O at 2.67 to 3.28 Å and 1 Zn at 3.24 Å. Eu1 and Eu2 have 7 O at 2.32 to 2.44 Å and 1 Zn at 2.85 to 3.09 Å. Zn has 5 O (1 at 1.97, 2 at 2.01 and 2 at 2.14 Å) and 2 Eu at 2.85 and 3.09 Å [ZnO₅ square pyramid]. O1 has 1 Zn at 1.97 Å, 2 Eu at 2.39 and 2.44 Å and 3 Ba (1 at 2.67 and 2 at 2.88 Å). O2 and O3 have 1 Zn at 2.01 to 2.14 Å, 3 Eu at 2.32 to 2.42 Å and 2 Ba at 2.92 to 3.28 Å. The shortest Eu–Eu distance is 3.37 Å, Ba–Eu 3.55 Å and Ba–Ba 3.95 Å.", "Formation energy: −2.806 eV per atom, from bcc Ba (space group Im-3m), distorted bcc Eu (space group Cmme, antiferromagnetic in r²SCAN+D4), hcp Zn (space group P6_3/mmc) and O₂ molecules.", "A moment of about 6 μB marks Eu as trivalent, or nearly so. The real trivalent ion has no moment in its ground state, since its orbital moment, which is left out here, cancels its spin. r²SCAN+D4 also puts its one empty majority-spin 4f level at or just above the Fermi level, which closes any real gap or makes it far too narrow.", "Magnetism: ferromagnetic, with a net moment of 12.00 μB per formula unit (μ₀M = 1.082 T). The pairs that O bridges at over 140° are Eu–O–Eu at 4.72 Å (164°). The moments within atomic spheres, whose radii are about 0.4 of each atom's shortest bond and so grow with it, are Eu1 5.97, Eu2 5.98, O1 −0.03, O2 −0.07, O3 −0.08 μB.", "This is the lowest state found from 52 collinear starts. On the structure relaxed from parallel spins, rougher runs with fewer k-points give the states these energies in meV per Eu, by the share of pairs that are opposed: parallel, 0; all of Eu1–Eu2 at 3.37 Å, half of Eu1–Eu1 at 4.72 Å and all of Eu1–Eu2 at 5.85 Å, +1.1; all of Eu1–Eu2 at 3.37 Å, half of Eu1–Eu1 at 4.72 Å and none of Eu1–Eu2 at 5.85 Å, +1.2; all of Eu1–Eu2 at 3.37 Å, all of Eu1–Eu1 at 4.72 Å and all of Eu1–Eu2 at 5.85 Å, +1.5. With the full k-points, and relaxed only where that promised a gain, the best other state lies 1.1 meV per Eu higher. The list leaves out further states, from +1.3 up.", "Band gap (r²SCAN+D4): 0.25 eV, indirect, from the zone-boundary point k = (0, 0.5, 0) to a point near k = (0, 0.19, 0). Both edges belong to the majority spin. The least direct gap within one spin is 0.29 eV, at a point near k = (0, 0.38, 0). Here k is in the reciprocal axes of the conventional cell."], "on_the_method": {"caveats": ["A moment of about 6 μB marks Eu as trivalent, or nearly so. The real trivalent ion has no moment in its ground state, since its orbital moment, which is left out here, cancels its spin. r²SCAN+D4 also puts its one empty majority-spin 4f level at or just above the Fermi level, which closes any real gap or makes it far too narrow."]}}, "run_times": {"this_calculation": ["The learned potential PET-OMat, first guess at the structure, which DFT may not use (36 atoms): 14 s on 4 vCPUs (AMD EPYC).", "r²SCAN+D4 single point (36 atoms, 16 k-points, spin-polarised): 49 s on 4 vCPUs (AMD EPYC).", "r²SCAN+D4 single point, 59 runs (spin-polarised): from 11 s (36 atoms, 24 k-points, light settings) to 6.0 min (72 atoms, 48 k-points) on 16 vCPUs, summing to 32 min.", "r²SCAN+D4 relaxation (36 atoms, 40 k-points, spin-polarised, 6 steps): 37 s on 16 vCPUs (AMD EPYC).", "r²SCAN+D4 single point with band energies, 2 runs (36 atoms, 96 k-points, spin-polarised): 82 s (bands at 19 k-points) and 1.7 min (bands at 87 k-points) on 16 vCPUs (AMD EPYC).", "Together these used 9.5 vCPU-hours."]}}